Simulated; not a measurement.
{"film": "amorphous In–Ga–Zn oxide (In:Ga:Zn = 4:1:1)", "defect": "one H in an oxygen vacancy", "method": "Plane-wave PAW DFT in VASP 6.6.1, with the potentials In_d, Ga_d_GW, Zn, O and H, at 450 eV, in a periodic amorphous cell of about 72 metal atoms, made self-consistent at the one k-point (¼, ¼, ¼). Each run begins with a rough one in PBEsol, which in a charged cell gives a BRMIX warning, as it starts from neutral atoms. Every run is a single point at a structure that r²SCAN relaxed in our DFT code, in a cell that a learned potential had quenched. A defect's structure is a minimum from a search about one site. It needn't be the lowest there, nor its charge the stable one. The cell has one defect for about 100 O, and a uniform background cancels any charge. Its O are matched to the perfect film's by the least movement, which also names any vacant site, and a distance from the defect is from the nearest of that site and its H. r²SCAN and LAK are meta-GGAs, and HSE06 is a screened hybrid. A shift is a core electron's binding energy, as XPS sees it, less its element's mean in the perfect cell. An initial-state shift has no hole, and is that of the depth of r²SCAN's 1s level, for the metals too. A shift with the hole comes from the cost in total energy of taking an electron from one atom's O 1s, In 3d, Ga 2p or Zn 2p shell and out of the cell, while the valence electrons relax, without spin, and the atoms and the other core electrons are held. That cost less the 1s level's depth is set against its mean over eight O, or two atoms of that metal, drawn at random from the perfect cell, and the difference is added to the initial-state shift. A defect's cell is aligned with the perfect one on the levels of the half of the atoms that lie furthest from the defect. The atoms described are any hydroxyl's O, the nearest metal to any H on metal and, where electrons are trapped, the nearby metal or pair of metals whose spheres gain most s electrons in r²SCAN. Beside an H, those must also match the metals that hold the electrons in our DFT code. If that leaves no O or no metal, the most changed one is added, which is that within 4 Å whose 1s level the defect moves most, up or down. In, Ga and Zn count as bonded to O within 2.65, 2.35 and 2.5 Å, and to H within 2.45, 2.2 and 2.25, and H to O within 1.3. Sites with no such form, which can be most of them, give no value. Two sites that lead to one form count once, and a quantity is over those that have it in all its methods.", "film's_making": "The film is modelled by 7 cubic, periodic and stoichiometric cells of 174 atoms, with no surface and no hydrogen of their own. A learned potential cooled each from a melt, at 10 K/ps from 1,900 to 700 K, at no pressure. 1 more of this film's cells was dropped for beginning to crystallise. r²SCAN relaxed the cells to zero pressure, though a cube keeps a shear stress of about 1 GPa, and aged them: it put a vacancy (neutral, and +2) or a proton at each O, or a hydride beside each metal atom, relaxed, undid that and relaxed again, and kept any form that was over 0.04 eV lower with no O–O or metal–metal bond. A wider search can still find lower ones. A sputtered or ALD film isn't made so, and its structure may differ.", "known_errors": "An initial-state shift can have the wrong sign beside a defect: in our first 450 or so defects, r²SCAN's hole added 0.4 to 1.0 eV at a hydroxyl, and took 0.3 to 1.0 eV from a metal with trapped electrons, 0.2 ± 0.1 from a hydride's metal and 0.1 ± 0.2 from an O beside a vacancy. Beside a charged defect that was alone, with no free carriers, the shifts would be roughly 0.2 eV higher for each positive charge and lower for each negative one, which can be 100% of them, and that isn't added. The few drawn atoms leave the zero of the shifts with a hole unsure by about 0.04 eV, or 8% of a shift of 0.5 eV. In five defects' cells, a cutoff of 600 eV or four k-points moved r²SCAN's shifts by at most 0.01 eV, or 2% of their mean size. Between gases, such shifts were within about 5% of those of PySCF with all electrons, though each metal had only two or three gases. No larger cell was tried, and no second code has repeated a film.", "lab_check": "Against hydroxyls' measured O 1s shifts in eight crystalline hydroxides and oxyhydroxides, r²SCAN's were 14% (0.16 eV) off on average, mostly too small, which passes our bar of 25%. LAK's and HSE06's were 12% off. In amorphous InGaZnO₄, ZnGa₂O₄ and ZnAl₂O₄, seven separations of O 1s from a metal's line, less the same in that metal's own oxide, were 92% (0.23 eV) off in r²SCAN, which misses that bar, though the sources themselves scatter by 0.1 to 0.3 eV. The shifts of metal–metal bonds in GaSe and InSe had the right sign and were 33% too small, but are too few for a test. No shift at a vacancy or a hydride was checked.", "summary_of": "XPS shifts", "density_g/cm³": 6.37, "cells": 7, "the Ga 2p shift of a metal with a share of the trapped electrons at charge −1 (with two electrons trapped on metals), with the hole, in eV": {"values": 9, "how_many_of_those_are_of_a_form_that": {"is shallow in r²SCAN, and may ionise in a larger cell": 5, "is of a sort that in HSE06 is almost never as stable as charge +1, except in Ga-rich films with no In": 9, "relaxes to another structure in HSE06": 1, "lies over another that a wider search found at its site": 5, "leaves a lasting rearrangement of the film": 3}, "mean": {"r²SCAN": -0.38, "LAK": -0.43, "HSE06": -0.4}, "standard_deviation": {"r²SCAN": 0.21, "LAK": 0.21, "HSE06": 0.21}, "least": {"r²SCAN": -0.64, "LAK": -0.69, "HSE06": -0.68}, "most": {"r²SCAN": -0.02, "LAK": -0.08, "HSE06": -0.04}}, "the Ga 2p shift of the nearest metal to an H on metal at charge +1, with the hole, in eV": {"values": 6, "how_many_of_those_are_of_a_form_that": {"lies over another that a wider search found at its site": 1}, "mean": {"r²SCAN": 0.16, "LAK": 0.15, "HSE06": 0.16}, "standard_deviation": {"r²SCAN": 0.21, "LAK": 0.22, "HSE06": 0.22}, "least": {"r²SCAN": -0.01, "LAK": -0.03, "HSE06": -0.01}, "most": {"r²SCAN": 0.53, "LAK": 0.54, "HSE06": 0.55}}, "the Ga 2p shift of the nearest metal to an H on metal at charge −1 (with two electrons trapped on metals), with the hole, in eV": {"values": 4, "how_many_of_those_are_of_a_form_that": {"is shallow in r²SCAN, and may ionise in a larger cell": 3, "is of a sort that in HSE06 is almost never as stable as charge +1, except in Ga-rich films with no In": 4, "relaxes to another structure in HSE06": 1, "lies over another that a wider search found at its site": 1}, "mean": {"r²SCAN": -0.11, "LAK": -0.12, "HSE06": -0.13}, "standard_deviation": {"r²SCAN": 0.09, "LAK": 0.08, "HSE06": 0.1}, "least": {"r²SCAN": -0.25, "LAK": -0.23, "HSE06": -0.27}, "most": {"r²SCAN": -0.05, "LAK": -0.05, "HSE06": -0.06}}, "the In 3d shift of a metal with a share of the trapped electrons at charge −1 (with two electrons trapped on metals), with the hole, in eV": {"values": 33, "how_many_of_those_are_of_a_form_that": {"is shallow in r²SCAN, and may ionise in a larger cell": 24, "is of a sort that in HSE06 is almost never as stable as charge +1, except in Ga-rich films with no In": 33, "relaxes to another structure in HSE06": 3, "lies over another that a wider search found at its site": 19, "leaves a lasting rearrangement of the film": 9}, "mean": {"r²SCAN": -0.27, "LAK": -0.28, "HSE06": -0.31}, "standard_deviation": {"r²SCAN": 0.25, "LAK": 0.25, "HSE06": 0.27}, "least": {"r²SCAN": -0.79, "LAK": -0.82, "HSE06": -0.84}, "most": {"r²SCAN": 0.24, "LAK": 0.27, "HSE06": 0.23}, "mean_by_the_atom's_neighbours,_or_for_a_hydroxyl's_H_by_its_O's": {"3 O (5 values)": {"r²SCAN": -0.2, "LAK": -0.22, "HSE06": -0.21}, "4 O (18 values)": {"r²SCAN": -0.34, "LAK": -0.35, "HSE06": -0.4}, "4 O and 1 H (4 values)": {"r²SCAN": -0.18, "LAK": -0.21, "HSE06": -0.22}, "5 O (4 values)": {"r²SCAN": -0.2, "LAK": -0.22, "HSE06": -0.25}}}, "the In 3d shift of the nearest metal to an H on metal at charge +1, with the hole, in eV": {"values": 14, "how_many_of_those_are_of_a_form_that": {"leaves a lasting rearrangement of the film": 1}, "mean": {"r²SCAN": 0.19, "LAK": 0.19, "HSE06": 0.2}, "standard_deviation": {"r²SCAN": 0.16, "LAK": 0.17, "HSE06": 0.16}, "least": {"r²SCAN": -0.09, "LAK": -0.09, "HSE06": -0.09}, "most": {"r²SCAN": 0.49, "LAK": 0.54, "HSE06": 0.52}, "mean_by_the_atom's_neighbours,_or_for_a_hydroxyl's_H_by_its_O's": {"4 O and 1 H (6 values)": {"r²SCAN": 0.19, "LAK": 0.18, "HSE06": 0.19}, "5 O and 1 H (8 values)": {"r²SCAN": 0.2, "LAK": 0.2, "HSE06": 0.2}}}, "the In 3d shift of the nearest metal to an H on metal at charge −1 (with two electrons trapped on metals), with the hole, in eV": {"values": 13, "how_many_of_those_are_of_a_form_that": {"is shallow in r²SCAN, and may ionise in a larger cell": 9, "lies over another that a wider search found at its site": 8, "is of a sort that in HSE06 is almost never as stable as charge +1, except in Ga-rich films with no In": 13, "leaves a lasting rearrangement of the film": 5, "relaxes to another structure in HSE06": 1}, "mean": {"r²SCAN": -0.03, "LAK": -0.03, "HSE06": -0.04}, "standard_deviation": {"r²SCAN": 0.16, "LAK": 0.17, "HSE06": 0.17}, "least": {"r²SCAN": -0.24, "LAK": -0.28, "HSE06": -0.27}, "most": {"r²SCAN": 0.25, "LAK": 0.23, "HSE06": 0.26}, "mean_by_the_atom's_neighbours,_or_for_a_hydroxyl's_H_by_its_O's": {"4 O and 1 H (4 values)": {"r²SCAN": 0.02, "LAK": 0.01, "HSE06": 0.01}, "5 O and 1 H (8 values)": {"r²SCAN": -0.08, "LAK": -0.09, "HSE06": -0.1}}}, "the O 1s shift of the most changed O within 4 Å at charge +1, with the hole, in eV": {"values": 21, "how_many_of_those_are_of_a_form_that": {"lies over another that a wider search found at its site": 1, "leaves a lasting rearrangement of the film": 1}, "mean": {"r²SCAN": 0.39, "LAK": 0.4, "HSE06": 0.41}, "standard_deviation": {"r²SCAN": 0.39, "LAK": 0.39, "HSE06": 0.4}, "least": {"r²SCAN": -0.48, "LAK": -0.46, "HSE06": -0.47}, "mean_by_the_atom's_neighbours,_or_for_a_hydroxyl's_H_by_its_O's": {"In2Ga (4 values)": {"r²SCAN": 0.36, "LAK": 0.36, "HSE06": 0.37}, "In3 (3 values)": {"r²SCAN": -0.01, "LAK": 0.01, "HSE06": 0.01}, "In3Zn (3 values)": {"r²SCAN": 0.43, "LAK": 0.43, "HSE06": 0.45}, "In4 (4 values)": {"r²SCAN": 0.18, "LAK": 0.18, "HSE06": 0.2}}}, "the O 1s shift of the most changed O within 4 Å at charge −1 (with two electrons trapped on metals), with the hole, in eV": {"values": 23, "how_many_of_those_are_of_a_form_that": {"is shallow in r²SCAN, and may ionise in a larger cell": 16, "is of a sort that in HSE06 is almost never as stable as charge +1, except in Ga-rich films with no In": 23, "relaxes to another structure in HSE06": 2, "lies over another that a wider search found at its site": 13, "leaves a lasting rearrangement of the film": 6}, "mean": {"r²SCAN": -0.35, "LAK": -0.36, "HSE06": -0.37}, "standard_deviation": {"r²SCAN": 0.52, "LAK": 0.52, "HSE06": 0.54}, "least": {"r²SCAN": -0.96, "LAK": -0.99, "HSE06": -1.02}, "most": {"r²SCAN": 1.03, "LAK": 1.03, "HSE06": 1.06}, "mean_by_the_atom's_neighbours,_or_for_a_hydroxyl's_H_by_its_O's": {"In2Zn (3 values)": {"r²SCAN": -0.81, "LAK": -0.83, "HSE06": -0.87}, "In3 (6 values)": {"r²SCAN": -0.73, "LAK": -0.75, "HSE06": -0.76}, "In3Ga (5 values)": {"r²SCAN": -0.04, "LAK": -0.06, "HSE06": -0.03}, "In4 (3 values)": {"r²SCAN": -0.36, "LAK": -0.35, "HSE06": -0.37}}}, "the Zn 2p shift of the nearest metal to an H on metal at charge −1 (with two electrons trapped on metals), with the hole, in eV": {"values": 6, "how_many_of_those_are_of_a_form_that": {"is shallow in r²SCAN, and may ionise in a larger cell": 4, "leaves a lasting rearrangement of the film": 1, "lies over another that a wider search found at its site": 4, "is of a sort that in HSE06 is almost never as stable as charge +1, except in Ga-rich films with no In": 6}, "mean": {"r²SCAN": -0.07, "LAK": -0.12, "HSE06": -0.11}, "standard_deviation": {"r²SCAN": 0.34, "LAK": 0.38, "HSE06": 0.35}, "least": {"r²SCAN": -0.36, "LAK": -0.46, "HSE06": -0.4}, "most": {"r²SCAN": 0.53, "LAK": 0.53, "HSE06": 0.52}}, "the change from the perfect film in the mean initial-state shift of the O within 4 Å of the defect at charge +1, in eV": {"values": 21, "how_many_of_those_are_of_a_form_that": {"lies over another that a wider search found at its site": 1, "leaves a lasting rearrangement of the film": 1}, "mean": {"r²SCAN": 0.15}, "standard_deviation": {"r²SCAN": 0.07}, "least": {"r²SCAN": 0.0}, "most": {"r²SCAN": 0.27}}, "the change from the perfect film in the mean initial-state shift of the O within 4 Å of the defect at charge −1 (with two electrons trapped on metals), in eV": {"values": 23, "how_many_of_those_are_of_a_form_that": {"is shallow in r²SCAN, and may ionise in a larger cell": 16, "is of a sort that in HSE06 is almost never as stable as charge +1, except in Ga-rich films with no In": 23, "relaxes to another structure in HSE06": 2, "lies over another that a wider search found at its site": 13, "leaves a lasting rearrangement of the film": 6}, "mean": {"r²SCAN": -0.05}, "standard_deviation": {"r²SCAN": 0.06}, "least": {"r²SCAN": -0.18}, "most": {"r²SCAN": 0.07}}, "the change from the perfect film in the number of the cell's O with an initial-state shift of over +0.8 eV at charge +1": {"values": 21, "how_many_of_those_are_of_a_form_that": {"lies over another that a wider search found at its site": 1, "leaves a lasting rearrangement of the film": 1}, "mean": {"r²SCAN": 0.57}, "standard_deviation": {"r²SCAN": 0.6}, "least": {"r²SCAN": 0.0}, "most": {"r²SCAN": 2.0}}, "the change from the perfect film in the number of the cell's O with an initial-state shift of over +0.8 eV at charge −1 (with two electrons trapped on metals)": {"values": 23, "how_many_of_those_are_of_a_form_that": {"is shallow in r²SCAN, and may ionise in a larger cell": 16, "is of a sort that in HSE06 is almost never as stable as charge +1, except in Ga-rich films with no In": 23, "relaxes to another structure in HSE06": 2, "lies over another that a wider search found at its site": 13, "leaves a lasting rearrangement of the film": 6}, "mean": {"r²SCAN": 0.0}, "standard_deviation": {"r²SCAN": 0.52}, "least": {"r²SCAN": -1.0}, "most": {"r²SCAN": 1.0}}}